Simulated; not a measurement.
{"formula": "K2LiScF6", "space_group": "Fm-3m", "property": "refractive index and optical absorption", "method": {"name": "r²SCAN by independent particles, moved to HSE06's gap, without excitons, local fields, phonons or spin–orbit coupling", "program": "dft", "known_error": "In our tests on 54 crystals with direct gaps over 1.2 eV, it missed the refractive index measured below the gap by 3% on average, while Abbe numbers were about a quarter too high, and absorption near the edge was often only half the measured."}, "notes": ["The onsets rest on HSE06's gap, which is too narrow in such halides, and leave out excitons, which lower a real edge and so take back part of that error. In our tests on five, that gap lay from 1.5 eV under the measured edge of absorption to 0.3 above it.", "The remaining notes are on the crystal's structure and ground state.", "The gap of a halide in r²SCAN is typically 25 to 35% too narrow, by our tests."], "structure": {"cell": {"a": 8.115}, "sites": [["K", "8c", 0.25, 0.25, 0.25], ["Li", "4a", 0, 0, 0], ["Sc", "4b", 0.5, 0.5, 0.5], ["F", "24e", 0.2523, 0, 0]], "relaxed_in": "r²SCAN", "starting_structure": "a calculated one from the Materials Project"}, "values": {"refractive_index_at_long_wavelengths": 1.45, "electronic_permittivity": 2.11, "refractive_index_at_589_nm": 1.46, "abbe_number": 99, "onset_of_direct_absorption_at_1_per_μm_eV": 9.55, "onset_above_band_gap_eV": 0.07, "onset_of_direct_absorption_at_10_per_μm_eV": 9.73, "direct_absorption_at_589_nm_per_μm": 0, "efficiency_of_an_ideal_solar_cell_0.5_μm_thick_by_direct_absorption_percent": 0.0}, "ground_state": {"method": "r²SCAN", "program": "dft", "energy_above_hull_meV_per_atom": 0, "magnetic_order": "none"}, "notes_on_the_results": {"notes": ["Every transition is moved up by 1.81 eV, which makes the least direct gap 9.48 eV, as in HSE06. That is also its band gap.", "The transition across r²SCAN's least direct gap, at Γ, is forbidden or nearly so: its Kane energy 2|p|²/m is under 0.01 eV. The first transition at that point whose mean Kane energy is 1 eV or more lies 0.25 eV higher.", "Up to 16 eV, the mean ε₂, smoothed by 0.1 eV, has peaks of 2.7 at 10.0 eV, 2.9 at 12.2 eV and 2.3 at 13.6 eV."]}, "run_times": {"this_property": ["HSE06 single point (10 atoms, 4×4×4 k-mesh): 4 s on 16 vCPUs (AMD EPYC).", "r²SCAN single point with independent-particle optics (10 atoms, 5×5×5 k-mesh, 78 bands, k·p interpolation between the k-points): 18 s on 4 vCPUs (AMD EPYC).", "r²SCAN single point with independent-particle optics (10 atoms, 5×5×5 k-mesh, 1 k-point for the optics, 30 empty bands): 5 s on 4 vCPUs (AMD EPYC).", "Together these used 2.6 vCPU-minutes."]}}